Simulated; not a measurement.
{"formula": "TiSnO3", "space_group": "P4mm", "property": "electronic permittivity and Born charges", "method": {"name": "HSE06 perturbation theory, with the ions held, on the structure from r²SCAN", "program": "dft", "known_error": "In our tests of HSE06 on 19 crystals without moments, the electronic permittivity was typically 2% from the measured one, and at worst 35% too low."}, "notes": ["The indices and the reflectance, at normal incidence, hold well below the gap and above the vibrations, and the polarisability is by Clausius and Mossotti's relation. A single permittivity is a mean over directions, and the single index and the reflectance follow from the mean electronic permittivity. The principal indices are listed lowest first, and the birefringence is their spread.", "Tensors have x along a and y in the plane of a and b, and a Born tensor is that of the atom at its site's listed position, with a row for each direction of the field. An element's sites are numbered in the structure's order.", "The structure's stability wasn't tested in HSE06.", "The values leave out spin–orbit coupling.", "The remaining notes are on the crystal's structure and ground state.", "The gap in r²SCAN is typically 20 to 30% too narrow, by our tests."], "caution": "Some of these results are doubtful; see the notes after them.", "values": {"electronic_permittivity": 5.62, "refractive_index": 2.37, "principal_refractive_indices": [2.361, 2.361, 2.39], "birefringence": 0.029, "reflectance_below_the_gap": 0.165, "electronic_polarisability_Å3_per_formula_unit": 9.6, "electronic_permittivity_tensor": [[5.57, 0, 0], [0, 5.57, 0], [0, 0, 5.71]], "born_charges_e": [{"site": "Ti", "mean": 4.93, "tensor": [[4.81, 0, 0], [0, 4.81, 0], [0, 0, 5.18]]}, {"site": "Sn", "mean": 3.6, "tensor": [[3.84, 0, 0], [0, 3.84, 0], [0, 0, 3.12]]}, {"site": "O1", "mean": -2.59, "tensor": [[-1.86, 0, 0], [0, -1.86, 0], [0, 0, -4.07]]}, {"site": "O2", "mean": -2.97, "tensor": [[-3.92, 0, 0], [0, -2.87, 0], [0, 0, -2.11]]}]}, "structure": {"cell": {"a": 3.805, "c": 4.579}, "sites": [["Ti", "1a", 0, 0, 0], ["Sn", "1b", 0.5, 0.5, 0.4241], ["O", "1a", 0, 0, 0.6272], ["O", "2c", 0.5, 0, 0.1272]], "relaxed_in": "r²SCAN", "starting_structure": "a calculated one from the Alexandria database"}, "ground_state": {"method": "r²SCAN", "program": "dft", "energy_above_hull_meV_per_atom": 94, "magnetic_order": "none"}, "notes_on_the_results": {"notes": ["Where the gap without exact exchange is narrow or closed, as it is here, HSE06's electronic permittivity can be far off.", "The remaining notes are on the crystal's structure and ground state.", "Another structure of this formula, one from the Materials Project in space group R-3, lies 83 meV per atom below the crystal."]}, "run_times": {"this_property": ["HSE06 single point (5 atoms, 64 k-points): 4 s on 16 vCPUs (Intel Xeon).", "HSE06 DFPT permittivity and Born charges with their ground state (5 atoms, 64 k-points, further k-points of its own for the field's response): 56 s on 16 vCPUs (Intel Xeon).", "Together these used 16 vCPU-minutes."]}}